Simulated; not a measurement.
{"formula": "LaPd4In2", "space_group": "I4/mmm", "property": "electron–phonon coupling and superconductivity", "method": {"name": "Harmonic phonons and their coupling to the electrons by linear response in r²SCAN, without spin–orbit coupling, and then the isotropic Eliashberg equations, with an assumed μ* of 0.13, the conventional value (arXiv:cond-mat/9604124), which we take at the phonons' root mean square energy", "program": "dft", "known_error": "In our tests on 39 superconductors it gave 0.3 to 5.5 times the measured transition temperature, and typically 1.3 times, on 20 its λ was typically 1.5 times the value inferred from experiment, and a few metals that hardly superconduct, or don't, got transitions of up to 12 K."}, "notes": ["The mesh of phonons stands for a supercell 11 Å wide. The electrons' smearing of 0.4 eV, with which the phonons were calculated, can hide a weak charge-density wave. For the sums over the Fermi surface, the phonons and their coupling were interpolated onto a much denser mesh.", "A transition temperature of zero means that none was found down to 0.1 K.", "Our own script gets the gap at 0 K, which is Δ and not 2Δ, from the isotropic transition by Mitrović's fit, the coherence length from that gap, and the penetration depth from λ and the plasma energy, as means over directions for a crystal without defects."], "caution": "Some of these results are doubtful; see the notes after them.", "values": {"electron_phonon_coupling_lambda": 0.38, "lambda_by_the_element_that_moves": {"La": 0.06, "Pd": 0.23, "In": 0.09}, "three_lowest_branches_share_of_lambda_percent": 25, "most_strongly_coupled_share_of_the_zone_that_gives_half_of_lambda_percent": 45, "superconducting_temperature_K": 0.13, "superconducting_temperature_at_other_mu_star_K": {"0.10": 0.34, "0.16": 0}, "superconducting_temperature_anisotropic_K": 0.17, "superconducting_temperature_by_mcmillans_formula_K": 0.15, "superconducting_temperature_by_allen_and_dynes_formula_K": 0.15, "superconducting_gap_meV": 0.02, "london_penetration_depth_nm": 44, "coherence_length_nm": 5200, "sommerfeld_coefficient_with_phonon_enhancement_mJ_per_K2_per_mol_of_formula_units": 10, "states_of_both_spins_at_fermi_level_per_eV_per_atom": 0.44, "plasma_energy_eV": 5.2, "root_mean_square_fermi_speed_1e6_m_per_s": 0.68, "coupling_weighted_logarithmic_mean_phonon_energy_meV": 10, "coupling_weighted_root_mean_square_phonon_energy_meV": 12, "lambda_times_mean_square_phonon_energy_meV2": 54, "phonon_energy_below_which_half_of_lambda_lies_meV": 9.5, "highest_phonon_energy_meV": 27}, "structure": {"cell": {"a": 6.85, "c": 5.748}, "sites": [["La", "2a", 0, 0, 0], ["Pd", "8h", 0.2987, 0.2987, 0], ["In", "4d", 0, 0.5, 0.25]], "relaxed_in": "r²SCAN", "starting_structure": "a calculated one from the Alexandria database"}, "ground_state": {"method": "r²SCAN", "program": "dft", "energy_above_hull_meV_per_atom": 0, "magnetic_order": "none"}, "notes_on_the_results": {"notes": ["The anisotropic transition temperature is from equations that let the gap vary over the Fermi surface, and follow the density of states away from the Fermi level. At a quarter of that temperature, the middle 90% of the states at the Fermi level have gaps of 0.020 to 0.034 meV, a spread of 58% of their mean. With a transition under 1 K, that spread is unsure, and isn't among the values.", "With an eighth of the points on the mesh for the Fermi surface, λ comes out 2% lower, and the transition within 0.1 K. The density of states on the mesh for the Fermi surface is 4% above the converged one, so λ is probably about as much too high. The figure that is given for the states at the Fermi level is the converged one, and not the mesh's. The phonons' own mesh wasn't refined."]}, "run_times": {"this_property": ["r²SCAN single point, 2 runs (7 atoms): 5 s (4×4×4 k-mesh) and 16 s (9×9×9 k-mesh) on 4 vCPUs (Intel Xeon 6975P-C).", "r²SCAN relaxation (7 atoms, 7×7×7 k-mesh, 4 steps): 6 s on 4 vCPUs (AMD EPYC 9R45).", "r²SCAN DFPT electron–phonon coupling with its ground state, Boltzmann resistivity and Eliashberg equations (7 atoms, 6×6×6 k-mesh, 2×2×2 q-mesh, 16×16×16 fine k- and q-mesh): 19 min on 16 vCPUs (Intel Xeon).", "Together these used 5.1 vCPU-hours."]}}